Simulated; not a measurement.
{"formula": "Cu2NpRuO8", "space_group": "Cmmm", "property": "relaxed structure and formation energy", "method": {"name": "r²SCAN", "program": "dft", "known_error": "On compounds of Pa to Cm in our tests, with or without rVV10, it missed over 50 measured formation enthalpies by 0.07 to 0.08 eV per atom and 147 volumes by 2.2% on average."}, "notes": ["A learned potential took the relaxation's first steps, and DFT finished it. No distortion of lower symmetry was looked for, except any that an order of spins or orbitals brings, so the crystal may be unstable against one.", "The values with spin–orbit coupling rest on a further run, with no atom moved and the spins started along c. All the others leave it out. With Pa to Cm we haven't tested the coupling's effect on the formation energy against measurement, and it can differ much between functionals and between programs.", "The hull is built from a list of measured and predicted phases of these elements, in the same method. Most of those were relaxed by a learned potential and then loosely by DFT, which in a few left the potential's cell as it was.", "In our tests the cohesive energies of 22 transition metals missed by 0.4 eV per atom on average, and a compound carries its elements' errors in proportion.", "In our tests the cohesive energies of Th to Cm missed by up to 1 eV per atom.", "The states at the Fermi level are averaged over about 0.1 eV.", "A label such as O1 counts that element's sites, in the structure's order.", "Our list of phases has no other structure of this formula, so none was compared.", "r²SCAN binds monovalent Cu in oxides too weakly against divalent Cu and the metal, by about 0.1 eV for each Cu atom in our test against measurement. So it makes Cu₂O unstable against CuO and Cu, though the real one is stable.", "A partly filled 5f shell has several states in r²SCAN, and a calculation can end in one that is up to 0.1 eV per atom above the lowest, with another gap and another ranking of the magnetic orders.", "The moments on neptunium are the spins alone, without the orbital moment, which opposes the spin and is usually as large or larger. The real moments on neptunium, and their order, may be quite different, or they may vanish.", "Neptunium has no stable isotope, so this crystal is radioactive.", "r²SCAN puts the filled 5f levels of neptunium too high and the empty ones too low, which can close a gap.", "Without a U, r²SCAN can turn an insulating oxide or halide with moments into a metal.", "The magnetic orders were compared without spin–orbit coupling, which is strong on Ru, and can change which is lowest.", "r²SCAN can give a metal moments that are too large, or that the real one lacks, and can choose the wrong order."], "values": {"formation_energy_eV_per_atom": -1.535, "energy_above_hull_meV_per_atom": 28, "cohesive_energy_eV_per_atom": 4.97, "band_gap_eV": 0.0, "states_at_fermi_level_per_eV_per_atom": 0.18, "unenhanced_sommerfeld_coefficient_mJ_per_K2_per_mol_of_atoms": 0.42, "density_g_per_cm3": 7.47, "volume_Å3_per_atom": 10.99, "magnetic_order": "antiferromagnetic", "kind_of_order_is_decided_in_this_method": true, "net_moment_μB_per_formula_unit": 0.0, "formation_energy_with_spin_orbit_eV_per_atom": -1.558, "band_gap_with_spin_orbit_eV": 0.0, "states_at_fermi_level_with_spin_orbit_per_eV_per_atom": 0.18, "dimensions_of_bonding": 3, "is_polar": false, "nearest_neighbours_Å": {"Ru–O": 1.81, "Cu–O": 1.92, "Np–O": 1.93}, "neighbours": {"Cu": "6 O (2 at 1.92, 2 at 2.04 and 2 at 2.11 Å) [CuO₆ octahedron, uneven bonds, angles 74 to 100°]", "Np": "6 O (2 at 1.93 and 4 at 2.14 Å) [NpO₆ octahedron, uneven bonds, angles 76 to 104°]", "Ru": "6 O (2 at 1.81 and 4 at 2.00 Å) [RuO₆ octahedron, uneven bonds, angles 83 to 97°]", "O1": "1 Np at 1.93 Å and 2 Cu at 2.11 Å", "O2": "1 Ru at 1.81 Å and 2 Cu at 2.04 Å", "O3": "1 Cu at 1.92 Å, 1 Ru at 2.00 Å and 1 Np at 2.14 Å"}, "shortest_distances_of_other_pairs_Å": {"Cu–Cu": 2.99, "Np–Ru": 3.18, "Cu–Ru": 3.53, "Cu–Np": 3.61}, "lowest_mixture_of_other_formulas": [{"formula": "CuNpO4", "space_group": "P2_1/c", "share_of_atoms": 0.5, "formation_energy_eV_per_atom": -2.244, "structure_is_from": "Alexandria"}, {"formula": "CuRu2O6", "space_group": "P4_2/mnm", "share_of_atoms": 0.375, "formation_energy_eV_per_atom": -1.001, "structure_is_by_analogy": true}, {"formula": "Cu3O4", "space_group": "P2_1/c", "share_of_atoms": 0.097, "formation_energy_eV_per_atom": -0.668, "structure_is_by_analogy": true}, {"formula": "O2", "space_group": "C2/m", "share_of_atoms": 0.028, "formation_energy_eV_per_atom": -0.028, "structure_is_from": "the Materials Project"}], "energy_above_that_mixture_meV_per_atom": 28}, "structure": {"cell": {"a": 6.399, "b": 6.479, "c": 6.36}, "sites": [["Cu", "4k", 0, 0, 0.2645], ["Np", "2b", 0.5, 0, 0], ["Ru", "2c", 0.5, 0, 0.5], ["O", "4g", 0.1987, 0, 0], ["O", "4h", 0.2168, 0, 0.5], ["O", "8n", 0, 0.2957, 0.2651]], "relaxed_in": "r²SCAN", "before_relaxation": {"source": "a calculated one from the Alexandria database", "space_group": "Cmmm", "cell": {"a": 6.484, "b": 6.715, "c": 6.312}, "sites": [["Cu", "4k", 0, 0, 0.2636], ["Np", "2b", 0.5, 0, 0], ["Ru", "2c", 0.5, 0, 0.5], ["O", "4g", 0.2005, 0, 0], ["O", "4h", 0.2166, 0, 0.5], ["O", "8n", 0, 0.3016, 0.2585]]}}, "notes_on_the_results": {"notes": ["Through its 6 O, Cu shares edges with 2 Cu, and corners with 4 Np and 4 Ru. Through its 6 O, Np shares edges with 2 Ru, and corners with 8 Cu. Through its 6 O, Ru shares edges with 2 Np, and corners with 8 Cu.", "The formation energy is relative to fcc Cu, α-Np, hcp Ru and O₂ molecules."]}, "run_times": {"relaxation_and_ground_state": ["The learned potential PET-OMat, first guess at the structure, which DFT may not use (12 atoms): 7 s on 4 vCPUs (Intel Xeon).", "r²SCAN single point, 11 runs (12 atoms): from 14 s (150 k-points, light settings) to 83 s (256 k-points, spin-polarised, light settings) on 4 vCPUs (Intel Xeon), summing to 7.7 min.", "r²SCAN single point, 35 runs (spin-polarised): from 15 s (12 atoms, 150 k-points, light settings) to 3.3 min (24 atoms, 128 k-points, light settings) on 16 vCPUs (Intel Xeon), summing to 39 min.", "r²SCAN relaxation, 3 runs (spin-polarised): from 73 s (12 atoms, 150 k-points, 6 steps) to 2.9 min (12 atoms, 300 k-points, 10 steps) on 16 vCPUs (Intel Xeon), summing to 6.1 min.", "r²SCAN single point with band energies (24 atoms, 320 k-points, bands at 148 k-points, spin-polarised): 1.7 min on 16 vCPUs (Intel Xeon).", "r²SCAN single point with density of states (24 atoms, 5×5×5 k-mesh, 10×10×10 k-mesh for the density of states, spin-polarised): 1.7 min on 16 vCPUs (Intel Xeon).", "r²SCAN+SOC single point with density of states (24 atoms, 5×5×5 k-mesh, 10×10×10 k-mesh for the density of states): 12 min on 16 vCPUs (Intel Xeon).", "Together these used 17 vCPU-hours."]}}